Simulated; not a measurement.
{"formula": "Cu3PSe3S", "space_group": "Cm", "property": "point defect", "of": {"defect": "interstitial Cu"}, "method": {"name": "r²SCAN supercell at one k-point, searched from several starting structures in PBEsol, corrected for its size, and set against HSE06's band edges", "program": "VASP 6.6.1, with our DFT code for the band edges and the permittivity, and pydefect 0.10.1 for the correction"}, "notes": ["Where Cu has a partly filled d or f shell, its levels are less sure, since r²SCAN misplaces such a shell.", "Each charge's spin was chosen at a k-point that splits degenerate levels, and in PBEsol unless another came close there, so a higher one may be the true one. Only its likeliest places were calculated, so a lower one may have been missed. Only the nearest neighbours are listed, so longer bonds may be left out.", "The remaining notes are on the crystal's structure and ground state.", "r²SCAN puts Cu's and Ag's filled d levels too high, so such a compound's gap is typically 0.6 to 1.1 eV too narrow, and can close."], "caution": "Some of these results are doubtful; see the notes after them.", "values": {"host_band_gap_eV": 1.13, "stable_charges": [1, 0], "transition_levels": [{"charges": "+1/0", "above_valence_band_eV": 0.91, "below_conduction_band_eV": 0.22}], "formation_energy_with_fermi_level_at_valence_band_top_eV": {"+1": 0.78, "0": 1.69, "-1": 3.09}, "formation_energy_with_fermi_level_in_mid_gap_eV": 1.35, "growth_for_these_energies": {"favours_the_defect": "most", "chemical_potentials_from_elements_at_0_K_eV": {"Cu": -0.15}, "in_equilibrium_with": ["the phases into which the crystal would decompose, in its place", "solid Cu₃PSe₄ from the Materials Project", "solid CuP₂ from the Materials Project", "solid CuSe from our own calculations"]}, "opposite_growth": {"chemical_potentials_from_elements_at_0_K_eV": {"Cu": -0.41}, "in_equilibrium_with": ["the phases into which the crystal would decompose, in its place", "solid Cu₃PSe₄ from the Materials Project", "solid Cu₂PSe₄ from OQMD"], "adds_to_formation_energy_eV": 0.26}, "unpaired_electrons": {"+1": 0, "0": 1}, "capture_of_a_carrier": {"charge_before": 0, "captures": "hole", "zero_phonon_line_eV": 0.91, "relaxation_energy_eV": 0.37, "mean_phonon_energy_meV": null, "huang_rhys_factor": null, "classical_barrier_to_nonradiative_capture_eV": null, "emission_peak_if_radiative_eV": 0.54, "emission_width_at_300_K_eV": 0.33}}, "structure": {"cell": {"a": 7.631, "b": 7.695, "c": 6.525, "beta": 125.21}, "sites": [["Cu", "2a", 0, 0, 0], ["Cu", "4b", 0.0215, 0.2646, 0.5257], ["P", "2a", 0.5215, 0, 0.0083], ["Se", "2a", 0.1551, 0, 0.7593], ["Se", "4b", 0.1388, 0.2603, 0.2568], ["S", "2a", 0.6315, 0, 0.7748]], "relaxed_in": "r²SCAN", "starting_structure": "a calculated one from the Open Quantum Materials Database"}, "ground_state": {"method": "r²SCAN", "program": "our DFT code", "energy_above_hull_meV_per_atom": 11, "magnetic_order": "none"}, "notes_on_the_results": {"notes": ["Charges from +3 to −1 were calculated, in a supercell of 48 atoms whose images lie 10.1 Å apart. There, at one mean-value k-point, away from Γ, VASP relaxed eleven defect structures with PBEsol, and then, with r²SCAN, the best at each charge that the defect held. A relaxation stops, often at its first step in the second functional, once it is predicted to gain under 4 meV more in the first or 8 meV in the second, and that gain is counted. One that runs out of steps may have up to 50 meV left. The size correction (after Kumagai and Oba) uses a static permittivity of 12.4 to 13.0 by axis, from our DFT code's perturbation theory with r²SCAN. That functional gives this crystal a direct gap of only 0.52 eV, so the permittivity is a rough one, from a coarse k-mesh that avoids the points of high symmetry.", "Aligned by the mean electrostatic potential, HSE06's valence-band top lies 0.55 eV below r²SCAN's, and its conduction-band bottom 0.15 eV above r²SCAN's, whose gap is 0.43 eV with the supercell's settings. Unless it is said below, a deep level stays put while those edges move, so its depth changes by that edge's shift.", "No negative state was found to be stable in the gap (though the crossing (0/−1) lies only 0.27 eV inside the conduction band).", "At a charge of +1, it has 1 P at 2.45 Å, 3 Cu at 2.47 Å, 5 Se at 2.55 to 2.83 Å and 1 S at 2.81 Å. At a charge of 0, with one unpaired electron and 49% of the atoms' spin on one S, one Cu and one P, it has 1 S at 2.22 Å, 1 P at 2.25 Å, 2 Se at 2.54 to 2.58 Å and 1 Cu at 2.57 Å, and one S atom has moved 0.8 Å off its site.", "At a charge of −1 it or the atoms near it can rearrange, but the best such structure that was found misses being stable by 0.27 eV where it comes nearest: it has 1 S at 2.30 Å, 2 Se at 2.39 to 2.46 Å, 2 Cu at 2.43 to 2.52 Å and 1 P at 2.44 Å.", "These energies put the crystal 9 meV per atom above its competing phases of other formulas, which is within the functional's error, so it is taken as level with them, which narrows the chemical potentials' range or fixes them. From its element at 0 K, whatever else that would form, it costs 0.15 eV less.", "At a charge of 0 the defect can capture a hole from the valence-band top, which frees 0.91 eV. The atoms then rearrange, by 45.0 amu^½ Å in mass-weighted distance, and give 0.37 eV to phonons, so the emission peaks at 0.54 eV. An atom moves by 1.5 Å or more, so that distance is too long if a like site lies nearer. By the forces that set off that motion, the phonons' mean energy is 11 meV, and so the Huang–Rhys factor is 35. That makes the band 0.15 eV wide at half its height in the cold, and 0.33 eV at 300 K. The two states' parabolas cross 0.19 eV up, which is the classical barrier to capture without light. Any error in HSE06's gap passes into these energies. One pair of parabolas doesn't describe so long a move, so the phonons' energy, the Huang–Rhys factor and the barrier can't be trusted. This isn't the light of a transition within Cu's own d or f shells, which wasn't calculated. In our tests in GaN, this method's emission peaks were 0.15 to 0.9 eV too low.", "The remaining notes are on the crystal's structure and ground state.", "The crystal lies 11 meV per atom above another structure of this formula, one from our own calculations in space group Pmn2_1."], "on_the_method": {"known_error": "This sort of defect wasn't checked systematically, but donors' levels deeper than 0.1 eV were 0.4 eV from measured ones on average, and anion vacancies' 0.6 eV; formation energies were 0.5 eV off for Schottky and Frenkel pairs, nearly all in halides, and a like calculation of neutral oxygen vacancies was 0.8 eV off."}}, "run_times": {"this_property": ["Our DFT code, r²SCAN single point (8 atoms, 60 k-points): 7 s on 4 vCPUs (Intel Xeon 6975P-C).", "Our DFT code, HSE06 single point with band energies (8 atoms, 100 k-points, bands at 3 k-points): 86 s on 16 vCPUs (AMD EPYC).", "Our DFT code, r²SCAN single point with band energies (8 atoms, 128 k-points, bands at 4 k-points): 14 s on 4 vCPUs (AMD EPYC).", "Our DFT code, r²SCAN DFPT permittivity and Born charges with their ground state (8 atoms, 60 k-points): 2.8 min on 16 vCPUs (AMD EPYC).", "Our DFT code, r²SCAN DFPT Γ-point phonons with their ground state (8 atoms, 60 k-points): 11 min on 16 vCPUs (AMD EPYC).", "pydefect, finite-size charge corrections, 13 runs: 2 to 3 s each on 4 vCPUs (AMD EPYC), summing to 36 s.", "Its runs, timed or not, include those on the perfect crystal, and any on an element, but not those behind its hull of competing phases."]}}